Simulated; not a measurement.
{"formula": "Na3CeSb2S6", "space_group": "C2/m", "property": "a calculation that gave no result", "of": {"calculation": "an absorption spectrum", "settings": {"gap": "HSE06", "wavelength": 589, "thickness": 500}}, "method": {"name": "an absorption spectrum, for the crystal as relaxed in r²SCAN", "program": "dft"}, "notes": ["The remaining notes are on the crystal's structure and ground state.", "r²SCAN leaves the 4f electron of trivalent Ce at the Fermi level, which can make an insulator a metal. A partly filled 4f shell has several states in r²SCAN, and a calculation can end in one that is up to 0.1 eV per atom above the lowest.", "r²SCAN can choose the wrong magnetic order, or give one to a crystal that really has none."], "caution": "The crystal's structure or ground state is in some doubt; see the notes after the results.", "structure": {"cell": {"a": 7, "b": 12.13, "c": 7.047, "beta": 109.31}, "sites": [["Na", "2a", 0, 0, 0], ["Na", "4g", 0, 0.3311, 0], ["Ce", "2d", 0, 0.5, 0.5], ["Sb", "4h", 0, 0.1668, 0.5], ["S", "4i", 0.2361, 0, 0.7344], ["S", "8j", 0.2482, 0.3289, 0.7323]], "relaxed_in": "r²SCAN", "starting_structure": "a calculated one from the Alexandria database"}, "ground_state": {"method": "r²SCAN", "program": "dft", "energy_above_hull_meV_per_atom": 39, "magnetic_order": "ferromagnetic", "kind_of_order_is_decided_in_this_method": false}, "notes_on_the_results": {"notes": ["The electrons settled in another state when the spectrum was calculated.", "The remaining notes are on the crystal's structure and ground state.", "The magnetic order is undecided, since the lowest states are too close to rank with confidence.", "The magnetic order is in doubt, since the runs that ranked the orders may have filled the orbitals differently.", "Beside the open 4f shell of trivalent Ce, the gap in r²SCAN usually opens at the 4f levels, and one of this size was typically a third of HSE06's in our tests."]}, "run_times": {"this_calculation": ["r²SCAN single point with independent-particle optics (12 atoms, 135 k-points, 65 empty bands, k·p interpolation between the k-points, spin-polarised): 4.9 min on 16 vCPUs (AMD EPYC)."]}}